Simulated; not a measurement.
{"formula": "Tl2(OH)Br", "space_group": "P2_1/m", "property": "band gap", "method": {"name": "HSE06, without phonons or spin–orbit coupling, but for the values that name the coupling", "program": "dft", "known_error": "In our tests on ten halides of Tl or Pb, HSE06 without spin–orbit coupling missed the measured gap by 0.3 eV on average, either way."}, "notes": ["HSE06's band edges were sought on its k-mesh, at points where the ground state's bands lie at or near their edges, and where its own levels pointed to a narrower gap. So a place that symmetry doesn't fix is usually taken from those bands, and is only rough.", "The change that spin–orbit coupling makes to the gap is from HSE06 made self-consistent with it.", "In our tests on five halides of Tl or Pb, HSE06's gap with the coupling was 0.4 to 1.0 eV narrower than the measured one.", "Coordinates of k are in the reciprocal axes of the conventional cell."], "values": {"band_gap_eV": 2.38, "gap_type": "indirect", "valence_top_at": "near k = (0.44, 0, −0.23)", "conduction_bottom_at": "near k = (0.5, 0.46, −0.49)", "least_direct_gap_eV": 2.71, "least_direct_gap_at": "near k = (0.5, 0.46, −0.49)", "band_gap_with_spin_orbit_eV": 2.22, "least_direct_gap_with_spin_orbit_eV": 2.57}, "structure": {"cell": {"a": 6.592, "b": 4.057, "c": 8.621, "beta": 105.8}, "sites": [["Tl", "2e", 0.1986, 0.25, 0.3394], ["Tl", "2e", 0.7242, 0.25, 0.9728], ["O", "2e", 0.0742, 0.25, 0.883], ["H", "2e", 0.1327, 0.25, 0.7913], ["Br", "2e", 0.7202, 0.25, 0.3701]], "relaxed_in": "r²SCAN+rVV10", "starting_structure": "a calculated one, made by putting other elements into a structure from the Materials Project or the Crystallography Open Database and relaxing it with the learned potential PET-OMat"}, "ground_state": {"method": "r²SCAN+rVV10", "program": "dft", "energy_above_hull_meV_per_atom": 18, "band_gap_eV": 2.01, "band_gap_with_spin_orbit_eV": 1.84, "magnetic_order": "none"}, "notes_on_the_results": {"notes": ["The remaining notes are on the crystal's structure and ground state.", "The crystal's strongest bonds, judged by their lengths, formed chains before its relaxation, and now form a three-dimensional network."]}, "run_times": {"this_property": ["HSE06 single point with band energies, 2 runs (10 atoms): 5 s (18 k-points, bands at 3 k-points) and 17 s (50 k-points, bands at 10 k-points) on 16 vCPUs.", "HSE06+SOC single point with band energies (10 atoms, 18 k-points, bands at 3 k-points): 24 s on 16 vCPUs (AMD EPYC).", "Together these used 12 vCPU-minutes."]}}